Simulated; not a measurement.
{"formula": "La2NbO5", "space_group": "I4/m", "property": "spin–orbit splittings at the band edges", "method": {"name": "r²SCAN with spin–orbit coupling", "program": "dft", "known_error": "In our tests on 11 semiconductors with no atom heavier than tellurium, r²SCAN's split-off energies were typically 5% under the measured ones (in Carrier and Wei, arXiv:cond-mat/0403409), while its gaps are usually too narrow, and its spin splittings have had only one test against measurement (Sakano et al., arXiv:1205.3005)."}, "notes": ["The bands, and so the gap, were made self-consistent with spin–orbit coupling, with no atom moved.", "The crystal has an inversion, which with time reversal keeps every level twofold, so no band's spins are split.", "Coordinates of k are in the reciprocal axes of the conventional cell.", "The remaining notes are on the crystal's structure and ground state.", "The gap in r²SCAN is typically 20 to 30% too narrow, by our tests."], "values": {"r²SCAN_gap_without_the_coupling_eV": 2.0, "r²SCAN_gap_with_the_coupling_eV": 2.0, "valence_top_at": "zone-boundary point k = (0.5, 0.5, 0.5)", "conduction_bottom_at": "near k = (0, 0, 0.49)", "valence_spin_splitting_meV": 0, "valence_spin_splitting_coefficient_α_eV_Å": 0, "conduction_spin_splitting_meV": 0, "conduction_spin_splitting_coefficient_α_eV_Å": 0}, "structure": {"cell": {"a": 8.995, "c": 6.176}, "sites": [["La", "8h", 0.1122, 0.3255, 0], ["Nb", "4e", 0, 0, 0.2749], ["O", "4d", 0, 0.5, 0.25], ["O", "16i", 0.0935, 0.8096, 0.227]], "relaxed_in": "r²SCAN", "starting_structure": "a calculated one from the Open Quantum Materials Database"}, "ground_state": {"method": "r²SCAN", "program": "dft", "energy_above_hull_meV_per_atom": 96, "magnetic_order": "none"}, "notes_on_the_results": {"notes": ["Without the coupling, neither edge is a threefold level that lies clear of the other bands, so no split-off energy is given."]}, "run_times": {"this_property": ["r²SCAN+SOC single point with band energies (16 atoms, 45 k-points, with a search for the band edges over many further k-points): 18 s on 16 vCPUs (AMD EPYC)."]}}